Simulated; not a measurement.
{"formula": "RbZnPS4", "space_group": "P2_1/m", "property": "effective masses", "method": {"name": "r²SCAN+rVV10 without spin–orbit coupling or phonons, as the bare bands' conductivity masses, averaged over each edge's carriers at 300 K", "program": "The DFT code and BoltzTraP2 26.3.1", "known_error": "In our tests against HSE06 with spin–orbit coupling, r²SCAN's mean masses were 8% off for the electrons of 12 semiconductors and 13% off for the holes of nine, which were mostly too light."}, "notes": ["A carrier's mass is the harmonic mean over directions.", "The distance to the next band is the least at one k-point, among the states within 0.1 eV of the edge.", "Coordinates of k are in the reciprocal axes of the conventional cell.", "The remaining notes are on the crystal's structure and ground state.", "The gap in r²SCAN+rVV10 is typically 20 to 30% too narrow, by our tests."], "values": {"electron_mass_mₑ": 1.2, "electron_masses_by_direction_mₑ": {"along b": 0.74, "at 2° from [101]": 1.0, "at 22° from [10−1]": 11}, "electron_density_of_states_mass_mₑ": 2.2, "effective_density_of_conduction_states_at_300_K_per_cm3": 8.1e+19, "conduction_bottom_at": "zone-boundary point k = (0.5, 0, 0)", "distance_to_the_next_conduction_band_eV": 0.41, "hole_mass_mₑ": 1.5, "hole_masses_by_direction_mₑ": {"along b": 0.72, "at 21° from the normal to the bc plane": 2.2, "at 6° from [10−1]": 4.8}, "hole_density_of_states_mass_mₑ": 1.8, "effective_density_of_valence_states_at_300_K_per_cm3": 6.1e+19, "valence_top_at": "zone-boundary point k = (0, 0, 0.5)", "distance_to_the_next_valence_band_eV": 0.35}, "structure": {"cell": {"a": 5.829, "b": 7.125, "c": 8.843, "beta": 106.74}, "sites": [["Rb", "2e", 0.2213, 0.25, 0.3991], ["Zn", "2e", 0.1848, 0.25, 0.8344], ["P", "2e", 0.667, 0.25, 0.8034], ["S", "2e", 0.8181, 0.25, 0.6194], ["S", "2e", 0.9527, 0.25, 1.0033], ["S", "4f", 0.4476, 0.0217, 0.7882]], "relaxed_in": "r²SCAN+rVV10", "starting_structure": "a calculated one from the Alexandria database"}, "ground_state": {"method": "r²SCAN+rVV10", "program": "dft", "energy_above_hull_meV_per_atom": 64, "magnetic_order": "none"}, "run_times": {"this_property": ["r²SCAN+rVV10 single point with band energies, 5 runs (14 atoms, 30 k-points): from 7 s (bands at 52 k-points) to 18 s (bands at 259 k-points) on 16 vCPUs (Intel Xeon), summing to 64 s.", "BoltzTraP2, band interpolation and Boltzmann transport (14 atoms, 4 bands, 509 irreducible k-points): 6 s on 4 vCPUs (Intel Xeon).", "Together these used 17 vCPU-minutes."]}}